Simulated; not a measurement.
{"formula": "MgCo2Si", "space_group": "P4/mmm", "property": "surface energy and work function", "of": {"face": "(1 0 0)", "termination": "half a plane of Co, with MgSi at 1.39 Å beneath it as cut"}, "method": {"name": "r²SCAN on a slab", "program": "dft", "known_error": "In our r²SCAN tests on four faces of Fe and Ni, work functions were 0.25 to 1.0 eV too low, and Fe's mean surface energy matched measurement; other magnets' are untested."}, "notes": ["The slab was started in the crystal's magnetic order, and no other was tried at the face.", "The surface stress is rough: in our test on one face of a metal, it went from 0.8 to 1.9 N/m with the mesh and the thickness.", "The moments are sizes, for each element's outermost atoms, however deep those lie. Each is within a sphere whose radius is about 0.4 of its atom's shortest bond, so a change in that bond at the face changes the value by that alone.", "The cut leaves half of one plane on each side, and a face that ends in a whole plane can have very different values.", "The cut breaks 23.6 Co–Si (2.35 Å), 23.6 Mg–Co (2.63 Å), 17.7 Co–Co (2.58 to 2.78 Å) and 5.9 Mg–Mg (2.78 Å) bonds per nm², for the two new faces together.", "The slab is bare and stoichiometric. A learned potential (PET-OMat) chose its cut and starting positions, from which r²SCAN relaxed it. A reconstruction may have been missed, and no other thickness was tried.", "The remaining notes are on the crystal's structure and ground state.", "r²SCAN puts the magnetic metals Cr, Fe and Co too low in energy beside many of their compounds, so one that has been made can seem unstable, most of all where that element is among its competing phases.", "r²SCAN can give a metal moments that are too large, or that the real one lacks, and can choose the wrong order."], "structure": {"cell": {"a": 2.782, "c": 6.083}, "sites": [["Mg", "1a", 0, 0, 0], ["Co", "2h", 0.5, 0.5, 0.288], ["Si", "1b", 0, 0, 0.5]], "relaxed_in": "r²SCAN", "starting_structure": "a calculated one from the Alexandria database", "slab": {"atoms": 32, "thickness_A": 11.1, "surface_cell": {"a": 5.56, "b": 6.08, "gamma": 90.0}}}, "values": {"surface_energy_J_per_m2": 2.28, "work_function_eV": 4.17, "tensile_surface_stress_averaged_over_directions_N_per_m": 1.5, "outer_atoms_move_out_from_slab_middle_A": {"Co": -0.12}, "moment_within_spheres_of_topmost_atoms_μB": {"Co": 1.5}, "their_moment_within_spheres_in_the_crystal_μB": {"Co": 0.65}}, "ground_state": {"method": "r²SCAN", "program": "dft", "energy_above_hull_meV_per_atom": 60, "magnetic_order": "antiferromagnetic"}, "notes_on_the_results": {"notes": ["Another cut of this face gives 2.43 J/m², as the mean of its two sides.", "Another cut of this face gives 2.2 J/m²."]}, "run_times": {"this_property": ["The learned potential PET-OMat, first guess at the structure, which DFT may not use (8 atoms): 9 s on 4 vCPUs (Intel Xeon).", "The learned potential PET-OMat, screening and relaxations of candidate slabs, 3 runs (at most 96 atoms): from 23 s (1 face) to 2.7 min (14 faces) on 16 vCPUs, summing to 3.5 min.", "r²SCAN relaxation in a fixed cell, 6 runs (spin-polarised, cell with vacuum): from 18 s (16 atoms, 100 k-points, 4 steps) to 81 s (32 atoms, 42 k-points, 5 steps) on 16 vCPUs (AMD EPYC), summing to 4.9 min.", "r²SCAN single point, 9 runs (spin-polarised): from 11 s (8 atoms, 2,156 k-points) to 94 s (32 atoms, 90 k-points, cell with vacuum) on 16 vCPUs (AMD EPYC), summing to 6.2 min.", "Together these used 3.9 vCPU-hours.", "These runs were for 6 cuts of its faces together."]}}